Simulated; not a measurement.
{"formula": "Cu2ZnSiTeS3", "space_group": "Cm", "property": "band gap", "method": {"name": "HSE06, without phonons or spin–orbit coupling, but for the values that name the coupling", "program": "dft", "known_error": "In our tests on 80 compounds of Cu or Ag, HSE06 missed the measured gap by 0.35 eV on average, and was usually too narrow."}, "notes": ["HSE06's band edges were sought on its k-mesh, at points where the ground state's bands lie at or near their edges, and where its own levels pointed to a narrower gap. So a place that symmetry doesn't fix is usually taken from those bands, and is only rough.", "The change that spin–orbit coupling makes to the gap is from HSE06 made self-consistent with it.", "Coordinates of k are in the reciprocal axes of the conventional cell."], "values": {"band_gap_eV": 1.85, "gap_type": "indirect", "valence_top_at": "near k = (0.72, 0, −0.2)", "conduction_bottom_at": "Γ", "least_direct_gap_eV": 1.9, "least_direct_gap_at": "Γ", "band_gap_with_spin_orbit_eV": 1.84, "least_direct_gap_with_spin_orbit_eV": 1.88}, "structure": {"cell": {"a": 7.723, "b": 7.565, "c": 6.612, "beta": 124.77}, "sites": [["Cu", "4b", 0, 0.2187, 0], ["Zn", "2a", 0.4912, 0, 0.46], ["Si", "2a", 0.9632, 0, 0.4617], ["Te", "2a", 0.3554, 0, 0.7403], ["S", "2a", 0.8618, 0, 0.7052], ["S", "4b", 0.3581, 0.2681, 0.2246]], "relaxed_in": "r²SCAN", "starting_structure": "a calculated one from the Open Quantum Materials Database"}, "ground_state": {"method": "r²SCAN", "program": "dft", "energy_above_hull_meV_per_atom": 50, "band_gap_eV": 1.17, "band_gap_with_spin_orbit_eV": 1.17, "magnetic_order": "none"}, "run_times": {"this_property": ["HSE06 single point with band energies, 2 runs (8 atoms): 15 s (3×3×3 k-mesh, bands at 1 k-point) and 32 s (100 k-points, bands at 3 k-points) on 16 vCPUs (AMD EPYC).", "HSE06+SOC single point with band energies (8 atoms, 3×3×3 k-mesh, bands at 1 k-point): 79 s on 16 vCPUs (AMD EPYC).", "Together these used 34 vCPU-minutes."]}}